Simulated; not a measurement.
{"pair": "V–La", "atomic_numbers": [23, 57], "series": ["Short-range repulsion between V and another atom", "Short-range repulsion between La and another atom"], "about": "The energy of two neutral atoms as they're pushed together, over that of the separate atoms in the same method. It sets how an ion scatters and slows in plasma etching, sputtering and implantation. Each value is that of the lowest electronic state found with the nuclei at rest. A real collision can be too fast to stay in that state, and can eject electrons, and in a solid the neighbours change the last few eV.", "method": "All-electron calculations in PySCF, spin-unrestricted, with scalar relativity (spin-free X2C), Gaussian nuclei, density fitting and no spin–orbit coupling. The basis is Dyall's uncontracted all-electron triple-zeta one, to which we added even-tempered diffuse functions, and d and f functions in its gaps. It has no counterpoise correction. Of the functionals, r²SCAN is the main one, and only ωB97M-V has a term for dispersion.", "search": "At each distance r²SCAN searched the spins and the numbers of filled σ, π, δ and φ orbitals, in the like double-zeta basis, with real orbitals and the symmetry C2v. It moved one electron at a time, tried the neighbouring distances' configurations and orbitals, and tried opposite spins on the two atoms. The other methods ranked up to twelve of its configurations within 2 eV of its lowest, in that basis. Its own lowest few and each of theirs were then run in the triple-zeta basis, where each method gives its lowest. They all start from r²SCAN's orbitals, so they can miss a state that it puts higher or lacks, as where Hartree–Fock would part the two spins further, or slide into another of the same symmetry. No solution's stability was tested, so one may be a saddle point, and too high. For each free atom, up to eight within 2 eV were run in every method. A d-block atom was also run from every high-spin filling of its s and d orbitals, and of their hybrids. Under about 100 eV, Hartree–Fock then made a like search of its own for the pair, and gives the lower of its two results. MP2 and CCSD(T) weren't run on that search's states.", "correlated_methods": "CCSD(T) is unrestricted MP2 in the triple-zeta basis, plus the difference between CCSD(T) and MP2 in the double-zeta one, without its highest empty orbitals. For the pair it's the lowest over the configurations that are lowest in r²SCAN, ωB97M-V or MP2. A run with an amplitude over 0.6 has broken down, and isn't counted, for the pair or for an atom. CCSD(T) also needs the same Hartree–Fock determinant in both bases. So under 100 eV it isn't given where a jump in the difference between their MP2 correlation energies suggests otherwise, as at about 0.2% of points. MP2 and CCSD(T) correlate the outer 34 of the 80 electrons, and are given only at distances where a gap still lies between those and the rest. In MP2 tests of four heavy pairs that freeze shallow shells, that raised the repulsion by up to 4% at 20 to 110 eV, and by up to 16% at a few eV.", "formulas": "ZBL, Kr–C and Molière aren't calculations of this pair. They're the general screened Coulomb formulas that simulators of sputtering and implantation use, with the last two on Firsov's screening length, as in SDTrimSP's manual (Mutzke et al., report IPP 2019-02).", "numerical_checks": "A sample of 89 pairs was searched again, about twice as widely. Atoms with open d shells are the hardest to search, and there is one such atom in 39 of those pairs, and two in 14. Of the sample's 1845 distances, the second search was over 0.05 eV lower at 5 (at worst by 0.08 eV, for Mg–La at 2.2 Å, or 4% of its energy of 2.11 eV), and the first at 4 (at worst by 0.12 eV, for Br–Zr at 2 Å, or 7.1% of its energy of -1.67 eV). At 24 test geometries of 12 pairs, a much finer grid, exact integrals on the same density, and dropping fewer nearly dependent functions each moved r²SCAN's repulsion by at most 0.004 eV, and at most 0.7%.", "lab_check": "This sort of pair hasn't been checked against measurements, which we have only for pairs of noble gases. Pairs of noble gases missed our check against 26 curves of 14 pairs, which were fitted to the scattering of fast beams between 1954 and 1974, and mostly come from one review (Leonas, Sov. Phys. Usp. 15, 266 (1973)). At the middles of those curves, from 0.4 to 78 eV, r²SCAN's closest approach is off by a mean 5.4% (the mark was 5%, the signed mean is +3.7% and the worst 13%), CCSD(T)'s by 5.4% and the ZBL formula's by 9.7%. In its changes between pairs, of a mean 0.61 Å, r²SCAN is off by 21% (the mark was a third), with the right sign in 219 of the 222 over 0.1 Å.", "doubts": ["CCSD(T) puts the free V atom's configuration that is lowest in r²SCAN 0.3 eV over another. So the two methods' curves end in unlike atoms, and r²SCAN's last few eV are less sure, as are the formulas' errors against them.", "CCSD(T) puts the free La atom's configuration that is lowest in r²SCAN 0.5 eV over another. So the two methods' curves end in unlike atoms, and r²SCAN's last few eV are less sure, as are the formulas' errors against them.", "Some of these results are doubtful; see the notes after them."], "free_atoms_in_r²SCAN": {"V": {"spin": 5, "highest_filled_level_eV": -2.8, "spin_in_other_methods": {"ωB97M-V": 3, "Hartree–Fock": 3, "CCSD(T)": 3}}, "La": {"spin": 3, "highest_filled_level_eV": -2.94, "spin_in_other_methods": {"LDA": 1, "PBE0": 1, "ωB97M-V": 1, "MP2": 1, "CCSD(T)": 1}}}, "energies_eV": [{"distance_Å": 0.3, "r²SCAN": 8104.4, "LDA": 8082.3, "PBE0": 8100.4, "ωB97M-V": 8104.4, "Hartree–Fock": 8119.9, "ZBL": 8385.1, "Kr–C": 8049.4, "Molière": 8464.2}, {"distance_Å": 0.35, "r²SCAN": 5472.4, "LDA": 5452.2, "PBE0": 5469.4, "ωB97M-V": 5472.9, "Hartree–Fock": 5489.7, "ZBL": 5642.2, "Kr–C": 5418.1, "Molière": 5949.0}, {"distance_Å": 0.4, "r²SCAN": 3856.2, "LDA": 3839.0, "PBE0": 3854.8, "ωB97M-V": 3858.3, "Hartree–Fock": 3874.4, "MP2": 3866.1, "CCSD(T)": 3867.8, "ZBL": 3927.9, "Kr–C": 3764.0, "Molière": 4314.0}, {"distance_Å": 0.45, "r²SCAN": 2775.6, "LDA": 2760.2, "PBE0": 2773.6, "ωB97M-V": 2776.5, "Hartree–Fock": 2792.0, "MP2": 2782.3, "CCSD(T)": 2784.3, "ZBL": 2810.1, "Kr–C": 2682.3, "Molière": 3199.1}, {"distance_Å": 0.5, "r²SCAN": 1994.2, "LDA": 1981.3, "PBE0": 1992.7, "ωB97M-V": 1995.2, "Hartree–Fock": 2008.8, "MP2": 1999.8, "CCSD(T)": 2001.8, "ZBL": 2055.7, "Kr–C": 1952.3, "Molière": 2411.7}, {"distance_Å": 0.6, "r²SCAN": 1071.2, "LDA": 1061.6, "PBE0": 1070.7, "ωB97M-V": 1072.5, "Hartree–Fock": 1084.8, "MP2": 1075.4, "CCSD(T)": 1077.8, "ZBL": 1158.9, "Kr–C": 1088.3, "Molière": 1419.1}, {"distance_Å": 0.7, "r²SCAN": 623.7, "LDA": 615.9, "PBE0": 624.0, "ωB97M-V": 625.4, "Hartree–Fock": 638.3, "MP2": 627.0, "CCSD(T)": 630.2, "ZBL": 688.5, "Kr–C": 639.3, "Molière": 862.2}, {"distance_Å": 0.8, "r²SCAN": 387.9, "LDA": 381.3, "PBE0": 388.7, "ωB97M-V": 389.8, "Hartree–Fock": 403.1, "MP2": 390.2, "CCSD(T)": 394.1, "ZBL": 425.2, "Kr–C": 390.5, "Molière": 535.5}, {"distance_Å": 0.9, "r²SCAN": 242.3, "LDA": 236.2, "PBE0": 243.5, "ωB97M-V": 244.2, "Hartree–Fock": 259.6, "MP2": 242.4, "CCSD(T)": 247.5, "ZBL": 270.7, "Kr–C": 245.5, "Molière": 338.0}, {"distance_Å": 1.0, "r²SCAN": 149.4, "LDA": 144.2, "PBE0": 150.4, "ωB97M-V": 150.8, "Hartree–Fock": 164.3, "MP2": 149.4, "CCSD(T)": 153.6, "ZBL": 176.7, "Kr–C": 157.8, "Molière": 216.1}, {"distance_Å": 1.1, "r²SCAN": 94.43, "LDA": 89.85, "PBE0": 95.28, "ωB97M-V": 95.45, "Hartree–Fock": 107.3, "MP2": 94.35, "CCSD(T)": 97.81, "ZBL": 117.9, "Kr–C": 103.1, "Molière": 139.5}, {"distance_Å": 1.2, "r²SCAN": 60.25, "LDA": 56.6, "PBE0": 61.1, "ωB97M-V": 61.36, "Hartree–Fock": 71.62, "MP2": 60.35, "CCSD(T)": 63.38, "ZBL": 80.12, "Kr–C": 68.2, "Molière": 90.84}, {"distance_Å": 1.3, "r²SCAN": 37.72, "LDA": 34.02, "PBE0": 38.35, "ωB97M-V": 38.52, "Hartree–Fock": 48.58, "MP2": 36.78, "CCSD(T)": 40.13, "ZBL": 55.41, "Kr–C": 45.58, "Molière": 59.56}, {"distance_Å": 1.4, "r²SCAN": 22.87, "LDA": 19.47, "PBE0": 23.44, "ωB97M-V": 23.58, "Hartree–Fock": 32.87, "MP2": 21.71, "CCSD(T)": 25.06, "ZBL": 38.94, "Kr–C": 30.7, "Molière": 39.28}, {"distance_Å": 1.5, "r²SCAN": 13.2, "LDA": 10.08, "PBE0": 13.75, "ωB97M-V": 13.89, "Hartree–Fock": 22.58, "MP2": 11.5, "CCSD(T)": 15.03, "ZBL": 27.76, "Kr–C": 20.82, "Molière": 26.04}, {"distance_Å": 1.6, "r²SCAN": 6.939, "LDA": 4.054, "PBE0": 7.478, "ωB97M-V": 7.625, "Hartree–Fock": 15.77, "MP2": 4.803, "CCSD(T)": 8.45, "ZBL": 20.05, "Kr–C": 14.19, "Molière": 17.34}, {"distance_Å": 1.8, "r²SCAN": 0.654, "LDA": -1.883, "PBE0": 1.194, "ωB97M-V": 1.33, "Hartree–Fock": 7.729, "MP2": -1.172, "CCSD(T)": 1.743, "ZBL": 10.84, "Kr–C": 6.677, "Molière": 7.778}, {"distance_Å": 2.0, "r²SCAN": -1.421, "LDA": -3.548, "PBE0": -1.039, "ωB97M-V": -0.849, "Hartree–Fock": 4.016, "MP2": -2.071, "CCSD(T)": -0.722, "ZBL": 6.096, "Kr–C": 3.185, "Molière": 3.532}, {"distance_Å": 2.2, "r²SCAN": -1.963, "LDA": -3.738, "PBE0": -1.587, "ωB97M-V": -1.337, "Hartree–Fock": 2.347, "MP2": -0.724, "CCSD(T)": -1.444, "ZBL": 3.536, "Kr–C": 1.536, "Molière": 1.62}], "closest_approach": {"about": "The turning point of a head-on collision with that energy in the centre-of-mass frame, by interpolating each method's energies.", "values": [{"energy_eV": 1, "distance_Å": {"r²SCAN": 1.78, "LDA": 1.676, "PBE0": 1.811, "ωB97M-V": 1.82, "MP2": 1.688, "CCSD(T)": 1.842, "ZBL": 2.698, "Kr–C": 2.319, "Molière": 2.325}, "formulas'_errors_in_%_of_r²SCAN's_distance": {"ZBL": 51.6, "Kr–C": 30.2, "Molière": 30.6}, "of_the_methods_but_Hartree–Fock": {"spread_in_%_of_r²SCAN's_distance": 9.3, "against_ZBL": "all stop the atoms closer together"}}, {"energy_eV": 3, "distance_Å": {"r²SCAN": 1.699, "LDA": 1.624, "PBE0": 1.718, "ωB97M-V": 1.723, "Hartree–Fock": 2.104, "MP2": 1.637, "CCSD(T)": 1.744, "ZBL": 2.262, "Kr–C": 2.016, "Molière": 2.042}, "formulas'_errors_in_%_of_r²SCAN's_distance": {"ZBL": 33.2, "Kr–C": 18.7, "Molière": 20.2}, "of_the_methods_but_Hartree–Fock": {"spread_in_%_of_r²SCAN's_distance": 7.1, "against_ZBL": "all stop the atoms closer together"}}, {"energy_eV": 10, "distance_Å": {"r²SCAN": 1.545, "LDA": 1.501, "PBE0": 1.554, "ωB97M-V": 1.557, "Hartree–Fock": 1.726, "MP2": 1.519, "CCSD(T)": 1.572, "ZBL": 1.827, "Kr–C": 1.692, "Molière": 1.737}, "formulas'_errors_in_%_of_r²SCAN's_distance": {"ZBL": 18.2, "Kr–C": 9.5, "Molière": 12.4}, "of_the_methods_but_Hartree–Fock": {"spread_in_%_of_r²SCAN's_distance": 4.6, "against_ZBL": "all stop the atoms closer together"}}, {"energy_eV": 30, "distance_Å": {"r²SCAN": 1.347, "LDA": 1.324, "PBE0": 1.351, "ωB97M-V": 1.352, "Hartree–Fock": 1.424, "MP2": 1.34, "CCSD(T)": 1.362, "ZBL": 1.477, "Kr–C": 1.406, "Molière": 1.465}, "formulas'_errors_in_%_of_r²SCAN's_distance": {"ZBL": 9.7, "Kr–C": 4.4, "Molière": 8.8}, "of_the_methods_but_Hartree–Fock": {"spread_in_%_of_r²SCAN's_distance": 2.9, "against_ZBL": "all stop the atoms closer together"}}, {"energy_eV": 100, "distance_Å": {"r²SCAN": 1.087, "LDA": 1.077, "PBE0": 1.089, "ωB97M-V": 1.09, "Hartree–Fock": 1.117, "MP2": 1.087, "CCSD(T)": 1.095, "ZBL": 1.142, "Kr–C": 1.107, "Molière": 1.177}, "formulas'_errors_in_%_of_r²SCAN's_distance": {"ZBL": 5.0, "Kr–C": 1.8, "Molière": 8.3}, "of_the_methods_but_Hartree–Fock": {"spread_in_%_of_r²SCAN's_distance": 1.6, "against_ZBL": "all stop the atoms closer together"}}, {"energy_eV": 300, "distance_Å": {"r²SCAN": 0.855, "LDA": 0.85, "PBE0": 0.856, "ωB97M-V": 0.856, "Hartree–Fock": 0.867, "MP2": 0.855, "CCSD(T)": 0.859, "ZBL": 0.877, "Kr–C": 0.856, "Molière": 0.926}, "formulas'_errors_in_%_of_r²SCAN's_distance": {"ZBL": 2.6, "Kr–C": 0.2, "Molière": 8.4}, "of_the_methods_but_Hartree–Fock": {"spread_in_%_of_r²SCAN's_distance": 1.0, "against_ZBL": "all stop the atoms closer together"}}, {"energy_eV": 1000, "distance_Å": {"r²SCAN": 0.612, "LDA": 0.61, "PBE0": 0.612, "ωB97M-V": 0.612, "Hartree–Fock": 0.614, "MP2": 0.613, "CCSD(T)": 0.613, "ZBL": 0.627, "Kr–C": 0.615, "Molière": 0.67}, "formulas'_errors_in_%_of_r²SCAN's_distance": {"ZBL": 2.5, "Kr–C": 0.5, "Molière": 9.4}, "of_the_methods_but_Hartree–Fock": {"spread_in_%_of_r²SCAN's_distance": 0.5, "against_ZBL": "all stop the atoms closer together"}}, {"energy_eV": 3000, "distance_Å": {"r²SCAN": 0.4381, "LDA": 0.4373, "PBE0": 0.438, "ωB97M-V": 0.4382, "Hartree–Fock": 0.439, "MP2": 0.4386, "CCSD(T)": 0.4387, "ZBL": 0.44, "Kr–C": 0.4331, "Molière": 0.4611}, "formulas'_errors_in_%_of_r²SCAN's_distance": {"ZBL": 0.4, "Kr–C": -1.1, "Molière": 5.3}, "of_the_methods_but_Hartree–Fock": {"spread_in_%_of_r²SCAN's_distance": 0.3, "against_ZBL": "all stop the atoms closer together"}}]}, "momentum_transfer_cross_section": {"about": "The classical scattering integral of 1 − cos θ over the impact area, at that energy in the centre-of-mass frame, by our own quadrature. A calculated curve counts only where it's positive, so the pair's attraction is left out. The nuclear stopping is the energy that the moving atom loses to one at rest, integrated over the impact area, and so is that area times half its loss in a head-on collision. It's for the elements' mean masses, and leaves out electronic stopping.", "values": [{"energy_eV": 100, "area_Å²": {"r²SCAN": 4.31, "LDA": 4.22, "PBE0": 4.32, "ωB97M-V": 4.33, "MP2": 4.32, "CCSD(T)": 4.38, "ZBL": 4.78, "Kr–C": 4.46, "Molière": 4.98}, "formulas'_errors_in_%_of_r²SCAN's_area": {"ZBL": 11.1, "Kr–C": 3.7, "Molière": 15.6}, "nuclear_stopping": {"V on La": {"energy_in_the_laboratory_eV": 137, "eV_Å²": {"r²SCAN": 231.0, "ZBL": 257.0}}, "La on V": {"energy_in_the_laboratory_eV": 373, "eV_Å²": {"r²SCAN": 630.0, "ZBL": 700.0}}}}, {"energy_eV": 300, "area_Å²": {"r²SCAN": 2.73, "LDA": 2.7, "PBE0": 2.74, "ωB97M-V": 2.74, "MP2": 2.74, "CCSD(T)": 2.76, "ZBL": 2.89, "Kr–C": 2.75, "Molière": 3.18}, "formulas'_errors_in_%_of_r²SCAN's_area": {"ZBL": 5.9, "Kr–C": 0.8, "Molière": 16.6}, "nuclear_stopping": {"V on La": {"energy_in_the_laboratory_eV": 410, "eV_Å²": {"r²SCAN": 439.0, "ZBL": 465.0}}, "La on V": {"energy_in_the_laboratory_eV": 1118, "eV_Å²": {"r²SCAN": 1200.0, "ZBL": 1270.0}}}}, {"energy_eV": 1000, "area_Å²": {"r²SCAN": 1.47, "LDA": 1.46, "PBE0": 1.47, "ωB97M-V": 1.47, "MP2": 1.47, "CCSD(T)": 1.48, "ZBL": 1.54, "Kr–C": 1.48, "Molière": 1.75}, "formulas'_errors_in_%_of_r²SCAN's_area": {"ZBL": 4.8, "Kr–C": 0.6, "Molière": 19.4}, "nuclear_stopping": {"V on La": {"energy_in_the_laboratory_eV": 1367, "eV_Å²": {"r²SCAN": 788.0, "ZBL": 826.0}}, "La on V": {"energy_in_the_laboratory_eV": 3727, "eV_Å²": {"r²SCAN": 2150.0, "ZBL": 2250.0}}}}, {"energy_eV": 3000, "area_Å²": {"r²SCAN": 0.772, "LDA": 0.77, "PBE0": 0.772, "ωB97M-V": 0.773, "MP2": 0.774, "CCSD(T)": 0.774, "ZBL": 0.791, "Kr–C": 0.764, "Molière": 0.891}, "formulas'_errors_in_%_of_r²SCAN's_area": {"ZBL": 2.4, "Kr–C": -1.0, "Molière": 15.4}, "nuclear_stopping": {"V on La": {"energy_in_the_laboratory_eV": 4100, "eV_Å²": {"r²SCAN": 1240.0, "ZBL": 1270.0}}, "La on V": {"energy_in_the_laboratory_eV": 11180, "eV_Å²": {"r²SCAN": 3390.0, "ZBL": 3470.0}}}}]}, "electronic_states": {"about": "In r²SCAN. The screening is the energy as a share of the bare nuclei's repulsion. The spin is the excess of electrons with one spin over those with the other, or 2S. Where S² is well over S(S + 1), the determinant mixes several spin states, and its spin needn't be the true ground state's. Other methods' spins are given where their lowest configuration's differs. A dipole is positive if the second atom's end is. The next configuration's energy is over the lowest's, and is given only where one that was run lies within 1 eV. It has to differ in its numbers of σ, π, δ or φ electrons, or of doubly filled orbitals.", "values": [{"distance_Å": 0.3, "screening": 0.129, "electrons": "32 σ, 32 π, 12 δ, 4 φ", "spin": 0, "S²": 0.0, "highest_filled_level_eV": -4.73, "dipole_D": 1.36, "starts_tried": 10}, {"distance_Å": 0.35, "screening": 0.101, "electrons": "32 σ, 32 π, 12 δ, 4 φ", "spin": 0, "S²": 0.0, "highest_filled_level_eV": -5.53, "dipole_D": 1.74, "starts_tried": 12}, {"distance_Å": 0.4, "screening": 0.0817, "electrons": "31 σ, 34 π, 12 δ, 3 φ", "spin": 4, "S²": 6.01, "highest_filled_level_eV": -3.94, "dipole_D": -1.87, "starts_tried": 19}, {"distance_Å": 0.45, "screening": 0.0662, "electrons": "32 σ, 36 π, 12 δ", "spin": 0, "S²": 0.0, "highest_filled_level_eV": -4.99, "dipole_D": 0.83, "starts_tried": 14}, {"distance_Å": 0.5, "screening": 0.0528, "electrons": "32 σ, 36 π, 12 δ", "spin": 0, "S²": 0.0, "highest_filled_level_eV": -4.78, "dipole_D": 0.21, "starts_tried": 11}, {"distance_Å": 0.6, "screening": 0.034, "electrons": "32 σ, 36 π, 12 δ", "spin": 0, "S²": 0.0, "highest_filled_level_eV": -4.41, "dipole_D": -0.08, "starts_tried": 6}, {"distance_Å": 0.7, "screening": 0.0231, "electrons": "32 σ, 36 π, 12 δ", "spin": 0, "S²": 0.0, "highest_filled_level_eV": -3.97, "dipole_D": 0.9, "starts_tried": 6}, {"distance_Å": 0.8, "screening": 0.0164, "electrons": "32 σ, 36 π, 12 δ", "spin": 0, "S²": 0.59, "highest_filled_level_eV": -3.51, "dipole_D": 1.44, "starts_tried": 9}, {"distance_Å": 0.9, "screening": 0.0116, "electrons": "32 σ, 36 π, 12 δ", "spin": 0, "S²": 0.0, "highest_filled_level_eV": -3.6, "dipole_D": 2.89, "starts_tried": 9}, {"distance_Å": 1.0, "screening": 0.00791, "electrons": "32 σ, 36 π, 12 δ", "spin": 0, "S²": 0.0, "highest_filled_level_eV": -4.44, "dipole_D": 3.15, "starts_tried": 12}, {"distance_Å": 1.1, "screening": 0.0055, "electrons": "32 σ, 36 π, 12 δ", "spin": 0, "S²": 0.0, "highest_filled_level_eV": -3.68, "dipole_D": 2.67, "next_configuration_eV": 0.29, "starts_tried": 15}, {"distance_Å": 1.2, "screening": 0.00383, "electrons": "33 σ, 36 π, 11 δ", "spin": 2, "S²": 2.01, "highest_filled_level_eV": -3.54, "dipole_D": 1.36, "next_configuration_eV": 0.43, "starts_tried": 46}, {"distance_Å": 1.3, "screening": 0.0026, "electrons": "34 σ, 36 π, 10 δ", "spin": 0, "S²": 1.0, "highest_filled_level_eV": -3.66, "dipole_D": 1.06, "spin_in_other_methods": {"LDA": 2, "PBE0": 2, "ωB97M-V": 2, "Hartree–Fock": 2, "MP2": 2, "CCSD(T)": 2}, "next_configuration_eV": 0.34, "starts_tried": 41}, {"distance_Å": 1.4, "screening": 0.0017, "electrons": "34 σ, 36 π, 10 δ", "spin": 0, "S²": 1.0, "highest_filled_level_eV": -3.35, "dipole_D": 1.02, "spin_in_other_methods": {"LDA": 2, "PBE0": 2, "ωB97M-V": 2, "Hartree–Fock": 4}, "next_configuration_eV": 0.58, "starts_tried": 42}, {"distance_Å": 1.5, "screening": 0.00105, "electrons": "34 σ, 36 π, 10 δ", "spin": 0, "S²": 1.0, "highest_filled_level_eV": -3.1, "dipole_D": 0.83, "spin_in_other_methods": {"LDA": 2, "PBE0": 2, "ωB97M-V": 2, "Hartree–Fock": 4}, "next_configuration_eV": 0.55, "starts_tried": 41}, {"distance_Å": 1.6, "screening": 0.000588, "electrons": "34 σ, 36 π, 10 δ", "spin": 0, "S²": 1.0, "highest_filled_level_eV": -2.78, "dipole_D": 0.81, "spin_in_other_methods": {"LDA": 2, "PBE0": 2, "ωB97M-V": 2, "Hartree–Fock": 4}, "next_configuration_eV": 0.53, "starts_tried": 43}, {"distance_Å": 1.8, "screening": 6.24e-05, "electrons": "34 σ, 36 π, 10 δ", "spin": 0, "S²": 1.0, "highest_filled_level_eV": -2.51, "dipole_D": 1.41, "spin_in_other_methods": {"LDA": 2, "PBE0": 2, "ωB97M-V": 2, "Hartree–Fock": 2, "CCSD(T)": 2}, "next_configuration_eV": 0.35, "starts_tried": 47}, {"distance_Å": 2.0, "screening": -0.000151, "electrons": "35 σ, 36 π, 9 δ", "spin": 2, "S²": 2.11, "highest_filled_level_eV": -3.24, "dipole_D": 3.99, "spin_in_other_methods": {"MP2": 0}, "next_configuration_eV": 0.14, "starts_tried": 50}, {"distance_Å": 2.2, "screening": -0.000229, "electrons": "35 σ, 36 π, 9 δ", "spin": 2, "S²": 2.44, "highest_filled_level_eV": -3.48, "dipole_D": 3.62, "next_configuration_eV": 0.03, "starts_tried": 48}]}, "convergence_with_the_basis": [{"distance_Å": 0.45, "r²SCAN_eV": {"double_zeta": 2827.4, "triple_zeta": 2775.6, "quadruple_zeta": 2765.5}, "triple_over_quadruple_in_%": 0.4}, {"distance_Å": 0.9, "r²SCAN_eV": {"double_zeta": 251.0, "triple_zeta": 242.3, "quadruple_zeta": 241.3}, "triple_over_quadruple_in_%": 0.4}, {"distance_Å": 1.4, "r²SCAN_eV": {"double_zeta": 23.43, "triple_zeta": 22.87, "quadruple_zeta": 22.68}, "triple_over_quadruple_in_%": 0.8}, {"distance_Å": 1.6, "r²SCAN_eV": {"double_zeta": 7.152, "triple_zeta": 6.939, "quadruple_zeta": 6.823}, "triple_over_quadruple_in_%": 1.7}], "against_VASP": {"about": "How close VASP's PAW files can come. These are other runs than those above: r²SCAN without spin and with Fermi smearing of 0.3 eV, for the pair and its atoms, so that both codes treat spin and occupations alike. The values are free energies. VASP had its PBE-made files, a cubic box of 11 Å and the stated cutoff. Its error is against PySCF with all electrons, and includes those of its frozen cores, its overlapping spheres, its cutoff and its box, and that of PySCF's basis. The box's reached 3.5% in tests with Cs, at 3 eV. VASP's error is given as a percentage only where the all-electron repulsion is over 3 eV. A null is a run that didn't converge or finish, as VASP's may not where its spheres overlap far.", "values": [{"distance_Å": 1.0, "all_electrons_eV": 147.3, "VASP_eV": {"V and La_s at 400 eV": 105.1, "V_pv and La at 400 eV": 115.5, "V_sv_GW and La_GW at 900 eV": 153.5}, "error_in_%": {"V and La_s at 400 eV": -28.7, "V_pv and La at 400 eV": -21.6, "V_sv_GW and La_GW at 900 eV": 4.3}}, {"distance_Å": 1.1, "all_electrons_eV": 92.09, "VASP_eV": {"V and La_s at 400 eV": 73.4, "V_pv and La at 400 eV": 81.9, "V_sv_GW and La_GW at 900 eV": 98.04}, "error_in_%": {"V and La_s at 400 eV": -20.3, "V_pv and La at 400 eV": -11.1, "V_sv_GW and La_GW at 900 eV": 6.5}}, {"distance_Å": 1.2, "all_electrons_eV": 58.23, "VASP_eV": {"V and La_s at 400 eV": 50.88, "V_pv and La at 400 eV": 58.03, "V_sv_GW and La_GW at 900 eV": 61.8}, "error_in_%": {"V and La_s at 400 eV": -12.6, "V_pv and La at 400 eV": -0.3, "V_sv_GW and La_GW at 900 eV": 6.1}}, {"distance_Å": 1.3, "all_electrons_eV": 35.58, "VASP_eV": {"V and La_s at 400 eV": 34.61, "V_pv and La at 400 eV": 39.47, "V_sv_GW and La_GW at 900 eV": 37.47}, "error_in_%": {"V and La_s at 400 eV": -2.7, "V_pv and La at 400 eV": 10.9, "V_sv_GW and La_GW at 900 eV": 5.3}}, {"distance_Å": 1.4, "all_electrons_eV": 20.79, "VASP_eV": {"V and La_s at 400 eV": 22.87, "V_pv and La at 400 eV": 24.75, "V_sv_GW and La_GW at 900 eV": 21.58}, "error_in_%": {"V and La_s at 400 eV": 10.0, "V_pv and La at 400 eV": 19.0, "V_sv_GW and La_GW at 900 eV": 3.8}}, {"distance_Å": 1.5, "all_electrons_eV": 11.12, "VASP_eV": {"V and La_s at 400 eV": 14.27, "V_pv and La at 400 eV": 13.83, "V_sv_GW and La_GW at 900 eV": 11.33}, "error_in_%": {"V and La_s at 400 eV": 28.2, "V_pv and La at 400 eV": 24.4, "V_sv_GW and La_GW at 900 eV": 1.8}}, {"distance_Å": 1.6, "all_electrons_eV": 4.826, "VASP_eV": {"V and La_s at 400 eV": 7.888, "V_pv and La at 400 eV": 6.427, "V_sv_GW and La_GW at 900 eV": 4.772}, "error_in_%": {"V and La_s at 400 eV": 63.5, "V_pv and La at 400 eV": 33.2, "V_sv_GW and La_GW at 900 eV": -1.1}}, {"distance_Å": 1.8, "all_electrons_eV": -1.61, "VASP_eV": {"V and La_s at 400 eV": 0.153, "V_pv and La at 400 eV": -1.117, "V_sv_GW and La_GW at 900 eV": -1.715}}, {"distance_Å": 2.0, "all_electrons_eV": -3.623, "VASP_eV": {"V and La_s at 400 eV": -2.973, "V_pv and La at 400 eV": -3.458, "V_sv_GW and La_GW at 900 eV": -3.662}}, {"distance_Å": 2.2, "all_electrons_eV": null, "VASP_eV": {"V and La_s at 400 eV": -3.735, "V_pv and La at 400 eV": -3.785, "V_sv_GW and La_GW at 900 eV": -3.865}}]}, "notes_on_the_results": {"doubts": ["At 1.8 Å a coupled-cluster amplitude is over 0.25, so one determinant describes the pair poorly, and MP2 and CCSD(T) are less sure there.", "At 1.4, 1.5, 1.6, 1.8 Å MP2 is over 1.5 eV and over 10% from CCSD(T), so its second order isn't enough there."]}, "run_times": ["a free atom's levels in PySCF, in r²SCAN and then Hartree–Fock, to choose its frozen core, 2 runs (1 atoms): 5 to 38 s each on 16 vCPUs (AMD EPYC).", "all-electron runs of a free atom in PySCF: a search of its configurations in r²SCAN, and then LDA, PBE0, ωB97M-V, Hartree–Fock, MP2 and CCSD(T), 2 runs (1 atoms): 179 to 257 s each on 16 vCPUs (AMD EPYC).", "all-electron runs of the pair at each distance in PySCF: a search of its configurations in r²SCAN, and then LDA, PBE0, ωB97M-V, Hartree–Fock, MP2 and CCSD(T) (2 atoms): 18,830 s on 32 vCPUs (Intel Xeon).", "a search of the pair's configurations, in all-electron Hartree–Fock in PySCF (2 atoms): 7,185 s on 16 vCPUs (AMD EPYC).", "all-electron runs of a free atom in PySCF, from each high-spin filling of its s and d orbitals: r²SCAN, LDA, PBE0, ωB97M-V, Hartree–Fock, MP2 and CCSD(T), 2 runs (1 atoms): 87 to 652 s each on 16 vCPUs (Intel Xeon).", "all-electron r²SCAN single points without spin in PySCF, of the pair and its atoms (2 atoms): 249 s on 16 vCPUs (AMD EPYC)."]}